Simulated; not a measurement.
{"formula": "Ca5Ga2Sb6", "space_group": "Pbam", "property": "Bader charges", "method": {"name": "r²SCAN+rVV10, with Bader's analysis of the density", "program": "our DFT code", "known_error": "In our tests on over 100 crystals, our DFT code's and VASP's mean charges of an element differed by 0.01 e in the median, and by about 0.3 e at most, in perchlorates, where our DFT code's match a calculation with all the electrons."}, "notes": ["Sites are numbered by element in the order of the structure's list, and are given only where an element's atoms differ by 0.05 e or more.", "A Bader charge is not an oxidation state: in a salt it's usually smaller, and in an alloy it also counts how the atoms share the space.", "Our own script averages the atoms' charges, and gives any maximum of the density on a bond between two like atoms of a non-metal or metalloid to those atoms.", "The values leave out spin–orbit coupling.", "The remaining notes are on the crystal's structure and ground state.", "The ground state's band edges weren't searched for again with spin–orbit coupling, so its gap with that may be too wide. The ground state's two gaps alone don't show whether spin–orbit coupling has inverted the bands."], "caution": "The crystal's structure or ground state is in some doubt; see the notes after the results.", "structure": {"cell": {"a": 12.056, "b": 13.959, "c": 4.439}, "sites": [["Ca", "2a", 0, 0, 0], ["Ca", "4g", 0.0914, 0.2475, 0], ["Ca", "4g", 0.1726, 0.516, 0], ["Ga", "4h", 0.1704, 0.7113, 0.5], ["Sb", "4g", 0.1624, 0.8219, 0], ["Sb", "4h", 0.0242, 0.4002, 0.5], ["Sb", "4h", 0.1553, 0.0922, 0.5]], "relaxed_in": "r²SCAN+rVV10", "starting_structure": "a calculated one from the Materials Project"}, "values": {"mean_charges_e": {"Ca": 1.41, "Ga": 0.21, "Sb": -1.24}, "charges_of_unlike_sites_e": {"Sb1": -1.05, "Sb2": -1.12, "Sb3": -1.55}, "mean_basin_volumes_Å3": {"Ca": 14.9, "Ga": 20.7, "Sb": 42.9}}, "ground_state": {"method": "r²SCAN+rVV10", "program": "our DFT code", "energy_above_hull_meV_per_atom": 0, "magnetic_order": "none"}, "notes_on_the_results": {"notes": ["The remaining notes are on the crystal's structure and ground state.", "In r²SCAN+rVV10, a gap as narrow as this crystal's is often half the real one, or less."]}, "run_times": {"this_property": ["Our DFT code, r²SCAN+rVV10 single point with Bader charges (26 atoms, 81 k-points): 24 s on 16 vCPUs (AMD EPYC)."]}}